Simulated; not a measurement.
{"formula": "CaLaON", "space_group": "P4/mmm", "property": "refractive index and optical absorption", "method": {"name": "r²SCAN by independent particles, moved to HSE06's gap, without excitons, local fields, phonons or spin–orbit coupling", "program": "dft", "known_error": "In our tests on 54 crystals with direct gaps over 1.2 eV, it missed the refractive index measured below the gap by 3% on average, while Abbe numbers were about a quarter too high, and absorption near the edge was often only half the measured."}, "notes": ["r²SCAN misplaces the f levels of La, so the transitions from or to them are unreliable.", "The onsets share the error of HSE06's gap. In our tests on 150 semiconductors to which it gave 1 to 4 eV, HSE06 missed the measured gap by 0.3 eV on average, and was up to about 1 eV too narrow in ionic ones."], "caution": "Some of these results are doubtful; see the notes after them.", "structure": {"cell": {"a": 3.636, "c": 5.03}, "sites": [["Ca", "1a", 0, 0, 0], ["La", "1d", 0.5, 0.5, 0.5], ["O", "1c", 0.5, 0.5, 0], ["N", "1b", 0, 0, 0.5]], "relaxed_in": "r²SCAN", "starting_structure": "a calculated one from the Open Quantum Materials Database"}, "values": {"refractive_index_at_long_wavelengths": 2.35, "electronic_permittivity": 5.52, "refractive_index_at_589_nm": 2.47, "refractive_index_at_589_nm_by_polarisation": {"across c": 2.57, "along c": 2.23}, "birefringence_at_long_wavelengths": 0.149, "birefringence_at_589_nm": 0.34, "abbe_number": null, "onset_of_direct_absorption_at_1_per_μm_eV": 1.46, "onset_above_band_gap_eV": 0.4, "onset_of_direct_absorption_at_10_per_μm_eV": 2.64, "direct_absorption_at_589_nm_per_μm": 6.4, "efficiency_of_an_ideal_solar_cell_0.5_μm_thick_by_direct_absorption_percent": 21.1}, "ground_state": {"method": "r²SCAN", "program": "dft", "energy_above_hull_meV_per_atom": 71, "magnetic_order": "none"}, "notes_on_the_results": {"notes": ["Every transition is moved up by 0.69 eV, which makes the least direct gap 1.39 eV, as in HSE06. The band gap in HSE06 is 1.06 eV, and without phonons nothing is absorbed between the two.", "The transition across r²SCAN's least direct gap, at M, is weak: its Kane energy 2|p|²/m is 0.17 eV, as a mean over polarisations (0.00 across c and 0.51 along c). Several states lie at each end, and the Kane energy is summed over those at one end. The first transition at that point whose mean Kane energy is 1 eV or more lies 1.05 eV higher.", "Some polarisation reaches 1 per μm at 1.39 eV, and at 1.61 eV all of them do, a spread of 0.22 eV. By axis, it is first reached at 1.61 eV across c and 1.39 eV along c.", "Up to 8 eV, the mean ε₂, smoothed by 0.1 eV, has a peak of 5.6 at 6.8 eV.", "Light of 589 nm lies above the direct gap, so the index there is the real part of a complex one, which we haven't tested and which can change fast with the wavelength. The mean index doesn't rise from 656 nm to 486, where it is 2.51 and 2.42, so it has no Abbe number.", "Sunlight (AM1.5G) offers 45.2 mA/cm² above the band gap of 1.06 eV, of which a film 500 nm thick on a mirror, with no reflection at its front, absorbs 30.2 by direct transitions. With only the radiative loss of a perfect absorber with that gap, a film's efficiency would be 21.1%. With so indirect a gap a real film also absorbs with a phonon's help, as silicon does, and could be far more efficient.", "Spin–orbit coupling, which is left out, narrows the least direct gap by 0.18 eV, and may move the onsets by as much. The absorption at 589 nm could then be much stronger.", "The remaining notes are on the crystal's structure and ground state.", "The crystal's relaxation moved far from the starting structure.", "The crystal's relaxation began in space group Pmma with 8 atoms in the primitive cell, and ended within 0.03 Å of the higher symmetry of space group P4/mmm.", "In r²SCAN, a gap as narrow as this crystal's is often half the real one, or less."]}, "run_times": {"this_property": ["HSE06 single point with band energies (4 atoms, 216 k-points, bands at 2 k-points): 8 s on 16 vCPUs (AMD EPYC).", "r²SCAN single point with independent-particle optics (4 atoms, 490 k-points, 245-point k-mesh for the optics, 48 bands, k·p interpolation between the k-points): 19 s on 4 vCPUs (AMD EPYC).", "r²SCAN single point with independent-particle optics (4 atoms, 490 k-points, 1 k-point for the optics, 24 empty bands): 7 s on 4 vCPUs (AMD EPYC).", "Together these used 3.9 vCPU-minutes."]}}